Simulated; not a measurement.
{"formula": "Sr2UNpS6", "space_group": "P2_1/c", "property": "orbital make-up of the electronic states", "method": {"name": "r²SCAN+rVV10, with Löwdin's projections of the states", "program": "our DFT code", "known_error": "In our tests on 61 crystals, our DFT code and VASP agreed within 0.05 eV on a centre and 1 point on a share nine times in ten, but another choice of orbitals often changes a share by 10 to 60% of itself, and typically moves a centre by 0.1 eV, or by 0.3 for an early metal's d and 0.7 for a metal's p."}, "notes": ["Our DFT code projects the states on free atoms' orbitals, made orthogonal by Löwdin's method, and our own script averages over energy, so counts and shares are approximate.", "A shell's centre is the mean energy of the middle 80% of its filled states, over all its element's atoms, and its marks are the means around their 10% and 90% points. Its count includes its share of the bonds, so a formally empty shell has one too.", "In reality the 5f states of U and Np are much changed by spin–orbit coupling and by correlation, which are left out, so their figures are only a rough guide.", "The shares of the highest filled and the lowest empty state are means over any states that are degenerate with them. Those within 0.3 eV can differ, since a flatter band nearby can outweigh that state.", "The rest of the states lies in shells that aren't named, such as most elements' outer s, or in no orbital, as between the atoms. Most metals' empty p shells aren't projected on, so their neighbours' counts and shares take in part of that weight.", "The empty d shell of Sr is projected on for the shares, and not for the counts.", "The d shells of Sr, U and Np are wide enough to take in part of the neighbours' states, so their weight in the filled states can be too high.", "The remaining notes are on the crystal's structure and ground state.", "A partly filled 5f shell has several states in r²SCAN, and a calculation can end in one that is up to 0.1 eV per atom above the lowest, with another gap and another ranking of the magnetic orders.", "The ground state's moments on uranium and neptunium are the spins alone, without the orbital moments that spin–orbit coupling brings. The real moments on uranium and neptunium, and their order, may be quite different, or they may vanish.", "r²SCAN puts the filled 5f levels of uranium and neptunium too high and the empty ones too low, so the real gap may be much wider than r²SCAN's.", "r²SCAN+rVV10 can choose the wrong magnetic order, or give one to a crystal that really has none."], "structure": {"cell": {"a": 6.912, "b": 7.464, "c": 12.26, "beta": 124.25}, "sites": [["Sr", "4e", 0.2216, 0.0819, 0.7493], ["U", "2a", 0, 0, 0], ["Np", "2d", 0.5, 0, 0.5], ["S", "4e", 0.1259, 0.1927, 0.4389], ["S", "4e", 0.2516, 0.6934, 0.4381], ["S", "4e", 0.3689, 0.0404, 0.25]], "relaxed_in": "r²SCAN+rVV10", "starting_structure": "a calculated one from the Alexandria database"}, "values": {"filled_shells": {"U 6d": {"electrons_per_atom": 2.4, "centre_eV": null, "lower_mark_eV": null, "upper_mark_eV": -2.3}, "U 5f": {"electrons_per_atom": 2.9, "centre_eV": -0.85, "lower_mark_eV": -2.7, "upper_mark_eV": 0.0}, "Np 6d": {"electrons_per_atom": 2.3, "centre_eV": null, "lower_mark_eV": null, "upper_mark_eV": -2.4}, "Np 5f": {"electrons_per_atom": 3.9, "centre_eV": -1.34, "lower_mark_eV": -2.6, "upper_mark_eV": -0.8}, "S 3p": {"electrons_per_atom": 4.7, "centre_eV": -2.69, "lower_mark_eV": -4.0, "upper_mark_eV": -1.7}}, "shares_within_0.3_eV_of_the_valence_band_top_percent": {"U 5f": 84, "Np 5f": 7, "S 3p": 6, "Sr 4d": 1, "Np 6d": 1, "the rest": 1}, "shares_within_0.3_eV_of_the_conduction_band_bottom_percent": {"Np 5f": 60, "U 5f": 27, "S 3p": 5, "Sr 4d": 3, "U 6d": 3, "Np 6d": 1, "the rest": 3}, "shares_of_the_highest_filled_state_percent": {"U 5f": 69, "Np 5f": 21, "S 3p": 7, "Sr 4d": 1, "the rest": 2}, "shares_of_the_lowest_empty_state_percent": {"Np 5f": 52, "U 5f": 42, "Sr 4d": 4, "S 3p": 1, "the rest": 1}, "other_spins_edge_below_the_valence_band_top_eV": 1.47, "other_spins_edge_above_the_conduction_band_bottom_eV": 1.01, "top_and_bottom_have_opposite_spins": false}, "ground_state": {"method": "r²SCAN+rVV10", "program": "our DFT code", "energy_above_hull_meV_per_atom": 39, "magnetic_order": "ferromagnetic"}, "notes_on_the_results": {"notes": ["Part of U 6d lies far down, among the s bands, which pull its lower mark down to −12.5 eV, and can pull its centre too, which comes out at −4.88 eV, so neither is given as a value.", "Part of Np 6d lies far down, among the s bands, which pull its lower mark down to −12.5 eV, and can pull its centre too, which comes out at −4.85 eV, so neither is given as a value.", "Energies are from the valence-band top, and states are counted down to −12 eV, or −17 for U 6d, Np 6d and S 3p. A shell may have gaps between its marks, so its centre is a mean and needn't be a level. Weight in a distant band can pull a mark far out, and the centre too."]}, "run_times": {"this_property": ["Our DFT code, r²SCAN+rVV10 single point with density of states, 2 runs (20 atoms, 60 k-points, 384-point k-mesh for the density of states, spin-polarised): 6.4 to 9.3 min each on 16 vCPUs.", "Of these, the runs added for the analysis of the shells (methods run: r²SCAN+rVV10) used 1.7 vCPU-hours.", "Of these, the runs added for the analysis of the band edges (methods run: r²SCAN+rVV10) used 2.5 vCPU-hours.", "A calculation may also rest on runs that weren't added for it."]}}